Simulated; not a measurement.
{"material": "amorphous SiO₂/largely crystalline HfO₂ with an oxide layer of Nb", "family": "dipole layers between amorphous silica and largely crystalline hafnia", "design": {"dopant": "Nb", "codopant": null, "share": 50}, "added_cations_1e14_per_cm2": {"Nb": 7.26}, "method": "Learned potentials made this structure. NEP89 quenched the two films, and PET-MAD relaxed them, and then, with every mass set to 25 u, melted the middle of the stack at 5000 K, held it at 3200 K for 4.5 ps, cooled it to 1400 K in 9 ps and then to 100 K, and relaxed it. r²SCAN at 500 eV (PAW, Γ point, dipole correction) then relaxed it for up to 12 steps, towards 0.12 eV/Å. Atoms tagged 0 stayed where the potentials put them, and those tagged 2 moved as one body. The undoped stacks' and crystalline oxides' values were calculated beforehand in the DFT code, with the same PAW files. A threshold shift is the vacuum step of a blank, which is the same stack with a layer of HfO₂, less this stack's.", "check_against_measurements": "This method missed its check: for six elements, differences between mean shifts were 0.32 V off, where 0.25 was allowed and predicting no change gives 0.44. That supports a large change's direction, and not its size. The other quantities are unchecked. No measured shift was compared for Nb.", "limits": "There is no silicon channel, gate metal or fixed charge, and the layer was put at the interface by hand. The potentials have no explicit long-range electrostatics. PET-MAD's energies favour large dipoles more than r²SCAN's do, so it probably exaggerates differences between layers. The slab's free faces can set its gap. The melt's height is fixed by an assumed volume for each oxide, which the added thickness mostly repeats.", "note": "This is one small glass. Its step scatters from glass to glass by 0.6 to 1.2 V, depending on the layer, so only the mean of many is a prediction. A state's shares are as the DFT code divides it among the atoms, and another division would give other shares.", "zero_of_the_shifts": "The blank only adds HfO₂ to HfO₂, which should shift nothing, yet its vacuum step lies 0.26 ± 0.05 V from that of the stack with no layer, for an unknown cause. So the zero of these shifts is unsure by about that much, and those from the blank were mostly more negative than the measured ones. This layer's mean shift is negative from the blank and positive from the stack with no layer, so the calculation doesn't show which way it moves a threshold.", "threshold_shift_of_all_cells_V": {"mean": -0.194, "standard_error": 0.054, "cells": 128, "mean_from_the_stack_with_no_layer": 0.071}, "r2SCAN": {"vacuum_step_hafnia_less_silica_eV": -0.52, "slab_gap_eV": 2.828, "highest_filled_state_shares": {"Si": 0.0, "O": 0.96, "Hf": 0.04, "Nb": 0.0}, "lowest_empty_state_shares": {"Si": 0.01, "O": 0.32, "Hf": 0.02, "Nb": 0.66}, "threshold_shift_V": -0.331, "largest_force_left_eV_per_angstrom": 0.105, "dopants": {"Nb": {"effective_coordination_number": 4.79, "oxygen_bond_angstrom": 1.931, "share_of_its_oxygens_on_Si": 0.19, "share_of_its_oxygens_on_Hf": 0.56}}, "Si_O_Si_bridges": 45, "oxygens_on_one_Si": 6, "O_O_bonds": 0}, "structure_from_the_learned_potentials": {"cell_angstrom": [10.5, 10.5, 30.0], "elements": "Si O Si O O O O O O Si O O O O Si Si O Si O Si O O O O Si O Si Si O O Si O O Si Si Si O O O Si O Si O O O Si Si Si Si O O O O O O O O O O O Si Si O O Si O O Si O O O O O O O Hf Hf O O Hf O O O Hf O O Hf O Hf O O Hf O Hf O O Hf Hf O O Hf O O Hf O O O O Hf Hf Hf O O O O O Hf O Hf O O O O O O O O Hf Hf O O O Hf Hf Hf O O O O O O Hf Hf O O O Nb O O O O O Nb O O O O O Nb O Nb O O O Nb O Nb Nb O Nb O O", "tags": "0001010000110101000111100111100111110110010100100001100100011101111000111121211111212121212121111122121121212222111221222221121112212212122212221111111111111111111111111111", "positions_angstrom": [[9.522, 5.212, 6.537], [1.116, 10.161, 7.748], [8.882, 2.516, 6.53], [1.436, 8.114, 9.797], [2.77, 6.05, 5.705], [9.108, 1.729, 14.592], [8.828, 3.955, 5.753], [6.67, 3.954, 9.103], [2.35, 8.626, 5.823], [1.227, 9.735, 6.158], [5.748, 9.064, 13.171], [9.172, 5.619, 12.5], [7.623, 1.512, 6.263], [4.111, 8.3, 10.148], [9.323, 7.994, 6.477], [3.444, 4.455, 9.264], [2.025, 3.406, 5.442], [4.542, 7.228, 8.988], [2.175, 1.933, 7.493], [3.162, 2.588, 13.651], [8.603, 1.285, 10.546], [1.108, 1.91, 9.847], [3.196, 1.908, 17.066], [5.944, 7.46, 8.169], [6.15, 8.318, 6.789], [2.39, 9.148, 11.996], [9.338, 7.197, 12.05], [10.352, 8.132, 9.498], [2.68, 10.486, 9.609], [8.635, 5.38, 7.905], [1.447, 2.0, 6.036], [7.162, 9.586, 10.659], [6.228, 2.191, 11.049], [7.079, 9.407, 12.315], [9.416, 4.174, 11.799], [1.637, 2.964, 11.005], [1.71, 0.561, 5.315], [4.267, 3.097, 9.556], [0.203, 7.803, 12.616], [3.375, 7.465, 6.273], [9.518, 6.581, 5.695], [7.614, 1.726, 11.746], [7.717, 8.217, 6.369], [4.388, 5.736, 9.591], [3.365, 7.484, 7.898], [2.111, 4.739, 6.418], [2.66, 9.044, 10.379], [8.258, 4.146, 8.88], [6.875, 0.624, 7.43], [3.033, 4.495, 7.714], [9.944, 7.774, 7.983], [7.446, 0.478, 12.764], [0.363, 3.483, 11.903], [5.924, 9.937, 6.882], [8.842, 2.826, 8.128], [9.82, 9.601, 9.961], [4.935, 7.755, 5.818], [0.576, 4.932, 6.917], [10.242, 9.147, 5.789], [6.897, 7.404, 14.88], [8.392, 10.324, 9.853], [5.798, 2.663, 9.547], [5.98, 1.523, 8.422], [9.506, 7.108, 10.436], [1.262, 8.89, 13.156], [8.99, 4.291, 10.277], [8.155, 8.194, 12.535], [1.67, 0.915, 8.645], [10.326, 1.927, 6.158], [8.086, 10.448, 8.275], [2.165, 4.313, 10.244], [9.68, 6.235, 16.559], [2.843, 2.798, 19.624], [7.275, 4.964, 15.902], [1.389, 4.679, 24.68], [10.201, 0.62, 20.145], [8.395, 6.124, 23.15], [10.304, 6.379, 19.556], [5.988, 8.051, 17.105], [4.925, 8.276, 18.776], [8.292, 0.932, 20.911], [6.613, 5.61, 18.304], [6.638, 2.288, 22.674], [8.932, 7.717, 20.184], [1.383, 2.235, 24.618], [7.06, 2.419, 15.96], [3.138, 3.531, 24.257], [3.749, 8.872, 15.94], [6.639, 3.538, 24.261], [2.015, 5.685, 20.632], [4.892, 9.929, 24.677], [3.413, 4.229, 20.899], [10.136, 7.531, 22.659], [5.069, 1.53, 16.408], [9.037, 4.026, 17.676], [9.618, 4.235, 14.834], [9.745, 4.354, 19.506], [3.191, 0.24, 20.027], [6.642, 10.258, 22.864], [8.395, 9.936, 24.675], [6.467, 5.544, 20.312], [3.142, 5.002, 22.865], [3.042, 8.741, 20.088], [6.527, 1.993, 20.389], [10.139, 10.257, 22.853], [3.333, 7.057, 18.092], [3.137, 2.281, 22.669], [1.006, 4.397, 18.192], [4.893, 0.872, 23.155], [10.142, 8.785, 24.243], [1.39, 0.869, 23.142], [10.131, 2.285, 22.663], [1.48, 0.642, 21.114], [6.503, 7.665, 19.921], [5.346, 3.691, 20.526], [8.391, 2.243, 24.626], [4.893, 6.12, 23.154], [4.648, 5.951, 21.029], [3.144, 8.783, 24.247], [6.653, 7.536, 22.668], [3.146, 7.529, 22.664], [3.144, 10.254, 22.856], [4.886, 4.681, 24.685], [6.126, 2.022, 18.358], [4.52, 10.191, 18.52], [1.392, 7.488, 24.613], [0.023, 2.553, 19.668], [7.034, 3.748, 17.668], [7.709, 6.96, 16.642], [8.402, 7.492, 24.625], [6.642, 5.009, 22.871], [0.524, 10.39, 16.202], [8.39, 0.876, 23.148], [1.392, 6.115, 23.146], [1.718, 7.339, 19.443], [4.885, 2.238, 24.631], [8.358, 5.913, 20.994], [4.898, 7.489, 24.623], [8.392, 4.686, 24.682], [10.141, 5.002, 22.861], [4.896, 0.912, 20.974], [6.648, 8.786, 24.253], [10.138, 3.532, 24.253], [1.393, 9.929, 24.668], [1.71, 2.302, 14.293], [3.586, 4.171, 13.909], [9.931, 9.246, 17.361], [2.8, 2.425, 12.037], [5.951, 10.355, 15.712], [1.773, 8.145, 14.528], [4.306, 1.779, 14.477], [4.991, 3.789, 16.489], [7.941, 3.437, 14.647], [9.294, 0.179, 18.347], [8.821, 8.758, 16.035], [0.057, 8.926, 19.932], [0.528, 2.598, 16.517], [6.358, 4.164, 13.743], [0.205, 4.748, 16.405], [1.123, 8.033, 17.455], [5.016, 4.821, 14.949], [0.597, 10.327, 13.52], [4.358, 6.565, 15.231], [1.803, 5.64, 15.87], [1.712, 2.368, 18.066], [1.516, 0.598, 18.681], [0.318, 1.182, 14.896], [2.509, 7.46, 16.14], [8.588, 7.95, 18.31], [5.523, 8.662, 15.122], [7.741, 3.683, 19.792], [8.329, 3.059, 12.493]]}, "structure_after_r2SCAN": {"cell_angstrom": [10.5, 10.5, 30.0], "elements": "Si O Si O O O O O O Si O O O O Si Si O Si O Si O O O O Si O Si Si O O Si O O Si Si Si O O O Si O Si O O O Si Si Si Si O O O O O O O O O O O Si Si O O Si O O Si O O O O O O O Hf Hf O O Hf O O O Hf O O Hf O Hf O O Hf O Hf O O Hf Hf O O Hf O O Hf O O O O Hf Hf Hf O O O O O Hf O Hf O O O O O O O O Hf Hf O O O Hf Hf Hf O O O O O O Hf Hf O O O Nb O O O O O Nb O O O O O Nb O Nb O O O Nb O Nb Nb O Nb O O", "tags": "0001010000110101000111100111100111110110010100100001100100011101111000111121211111212121212121111122121121212222111221222221121112212212122212221111111111111111111111111111", "positions_angstrom": [[9.522, 5.212, 6.537], [1.116, 10.161, 7.748], [8.882, 2.516, 6.53], [1.452, 8.104, 9.771], [2.77, 6.05, 5.705], [9.088, 1.709, 14.532], [8.828, 3.955, 5.753], [6.67, 3.954, 9.103], [2.35, 8.626, 5.823], [1.227, 9.735, 6.158], [5.725, 9.038, 13.079], [9.168, 5.603, 12.469], [7.623, 1.512, 6.263], [4.123, 8.307, 10.136], [9.323, 7.994, 6.477], [3.445, 4.452, 9.261], [2.025, 3.406, 5.442], [4.542, 7.228, 8.988], [2.175, 1.933, 7.493], [3.194, 2.56, 13.593], [8.611, 1.27, 10.518], [1.095, 1.897, 9.84], [3.185, 1.93, 16.956], [5.944, 7.46, 8.169], [6.15, 8.318, 6.789], [2.394, 9.151, 11.962], [9.338, 7.176, 12.015], [10.365, 8.118, 9.495], [2.696, 10.488, 9.588], [8.635, 5.38, 7.905], [1.447, 2.0, 6.036], [7.162, 9.568, 10.616], [6.23, 2.172, 11.034], [7.076, 9.382, 12.269], [9.43, 4.159, 11.779], [1.641, 2.955, 10.988], [1.71, 0.561, 5.315], [4.269, 3.096, 9.542], [0.205, 7.791, 12.56], [3.375, 7.465, 6.273], [9.518, 6.581, 5.695], [7.62, 1.701, 11.714], [7.717, 8.217, 6.369], [4.383, 5.737, 9.59], [3.365, 7.484, 7.898], [2.111, 4.739, 6.418], [2.669, 9.046, 10.356], [8.258, 4.146, 8.88], [6.875, 0.624, 7.43], [3.033, 4.495, 7.714], [9.944, 7.774, 7.983], [7.453, 0.449, 12.722], [0.377, 3.473, 11.895], [5.924, 9.937, 6.882], [8.842, 2.826, 8.128], [9.834, 9.587, 9.962], [4.935, 7.755, 5.818], [0.576, 4.932, 6.917], [10.242, 9.147, 5.789], [6.881, 7.384, 14.762], [8.405, 10.305, 9.842], [5.798, 2.661, 9.544], [5.98, 1.523, 8.422], [9.52, 7.077, 10.404], [1.24, 8.903, 13.092], [9.023, 4.283, 10.255], [8.153, 8.171, 12.48], [1.67, 0.915, 8.645], [10.326, 1.927, 6.158], [8.086, 10.448, 8.275], [2.156, 4.307, 10.223], [9.667, 6.248, 16.4], [2.808, 2.807, 19.497], [7.239, 4.959, 15.786], [1.337, 4.718, 24.511], [10.154, 0.647, 19.98], [8.342, 6.164, 22.981], [10.264, 6.409, 19.407], [5.98, 8.045, 16.99], [4.897, 8.284, 18.649], [8.249, 0.946, 20.751], [6.565, 5.613, 18.176], [6.585, 2.328, 22.505], [8.882, 7.732, 20.034], [1.33, 2.275, 24.448], [7.031, 2.4, 15.879], [3.086, 3.571, 24.088], [3.727, 8.868, 15.886], [6.587, 3.578, 24.092], [1.946, 5.69, 20.493], [4.84, 9.969, 24.508], [3.367, 4.247, 20.758], [10.084, 7.57, 22.49], [5.064, 1.492, 16.338], [9.019, 4.07, 17.56], [9.598, 4.222, 14.717], [9.718, 4.38, 19.39], [3.146, 0.255, 19.879], [6.59, 10.298, 22.694], [8.343, 9.976, 24.506], [6.425, 5.556, 20.183], [3.09, 5.042, 22.696], [3.008, 8.756, 19.912], [6.483, 2.015, 20.258], [10.086, 10.297, 22.684], [3.303, 7.027, 17.966], [3.085, 2.321, 22.5], [0.994, 4.441, 18.065], [4.84, 0.912, 22.986], [10.09, 8.824, 24.074], [1.338, 0.909, 22.973], [10.078, 2.324, 22.494], [1.428, 0.658, 20.948], [6.494, 7.685, 19.775], [5.298, 3.72, 20.379], [8.338, 2.282, 24.457], [4.84, 6.16, 22.984], [4.59, 5.995, 20.845], [3.091, 8.823, 24.078], [6.6, 7.576, 22.499], [3.093, 7.569, 22.495], [3.092, 10.294, 22.687], [4.834, 4.721, 24.516], [6.086, 2.034, 18.243], [4.519, 10.203, 18.384], [1.339, 7.528, 24.443], [-0.001, 2.573, 19.491], [7.014, 3.756, 17.559], [7.708, 6.963, 16.511], [8.349, 7.532, 24.456], [6.589, 5.048, 22.702], [0.538, 10.394, 16.099], [8.338, 0.916, 22.979], [1.339, 6.155, 22.977], [1.683, 7.35, 19.296], [4.833, 2.278, 24.461], [8.326, 5.931, 20.838], [4.845, 7.528, 24.454], [8.339, 4.726, 24.512], [10.088, 5.042, 22.692], [4.846, 0.944, 20.822], [6.595, 8.826, 24.084], [10.085, 3.572, 24.084], [1.341, 9.969, 24.498], [1.739, 2.268, 14.229], [3.621, 4.138, 13.856], [9.902, 9.261, 17.235], [2.823, 2.406, 11.98], [5.929, 10.317, 15.612], [1.767, 8.176, 14.454], [4.328, 1.727, 14.392], [4.969, 3.804, 16.391], [7.93, 3.408, 14.567], [9.261, 0.225, 18.172], [8.82, 8.769, 15.888], [0.001, 8.96, 19.739], [0.499, 2.624, 16.4], [6.353, 4.087, 13.648], [0.196, 4.762, 16.279], [1.09, 8.024, 17.334], [5.047, 4.834, 14.867], [0.556, 10.334, 13.414], [4.355, 6.582, 15.123], [1.792, 5.638, 15.725], [1.689, 2.391, 17.942], [1.495, 0.607, 18.526], [0.31, 1.179, 14.801], [2.496, 7.45, 16.048], [8.559, 7.96, 18.158], [5.49, 8.628, 15.033], [7.71, 3.698, 19.668], [8.345, 3.034, 12.434]]}, "run_times": ["melt and quench of 2 cells with the learned potential PET-MAD, 64 runs (172 atoms): 2,460 to 5,323 s each on 4 vCPUs (AMD EPYC, Intel Xeon).", "r²SCAN relaxation, 128 runs (172 atoms): 103 to 619 s each on 16 vCPUs (AMD EPYC, Intel Xeon).", "HSE06 single point, 4 runs (172 atoms): 422 to 573 s each on 16 vCPUs (AMD EPYC)."]}